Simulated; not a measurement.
{"material": "Pt(001) on Y₂SiO₅(−111) (X2 oxyorthosilicate structure)", "family": "metal films on oxides and halides", "design": {"metal": "Pt(001)", "substrate": "Y2SiO5(-111)"}, "interface": "Pt(001) on Y₂SiO₅(−111) (X2 oxyorthosilicate structure)", "metal_structure": "fcc", "model": "A clean film on a clean face, at 0 K. It is strained to a common cell with at least six of its atoms to a layer, and never to a smaller one or a multiple of that, even where the two lattices match, so it usually meets the face at many different sites. The work of adhesion is the work to part them, or twice the metal's surface energy if that is less. The contact angle follows from it by the Young–Dupré equation.", "method": "r²SCAN+rVV10 with PAW at 450 eV, in the DFT code. The learned potential PET-MAD searched for the face's reconstruction and the film's placing, and DFT relaxed the lowest that it found, with the ceramic's lower half held and the film's outer layers rigid. There is no dipole correction. Each material's crystal and surface energy, and an insulator's band edges, were calculated once beforehand, and aren't among this design's timed runs.", "check_against_measurements": {"summary": "The work of adhesion was compared with published wetting, mostly read at second hand (Harding 1970, Ogino 1973, Li 1992, Gladkikh 2015, and others). Nearly all is of liquid drops, whose works were divided by 0.78, the median ratio of the liquids' measured tensions to the calculated surface energies. On 46 pairs, changes were 0.73 J/m² off, against 0.84 for predicting none, but changes of substrate alone were no better than predicting none, and Fe, Co and Ni on silica came out about 1 J/m² too low. So the least change is supported only for a change of metal. A single contact angle, fitted to all pairs, does better, at 0.60. Pairs that reacted in the laboratory were left out, though some are allowed here, such as Ti on MgO. The angle was not scored, and the height and the barrier are unchecked. Three pairs that were found later, on Y₂O₃ and BaTiO₃, were missed by 0.4 to 0.6 J/m², and leave those figures nearly as they are. Only 16 of the listed crystals were compared, so the rest are unchecked, as are films of Sb, Bi and compounds.", "properties": {"work of adhesion": {"bar": "missed, with an error in a change of 0.73 J/m² where at most 0.45 was allowed, and 73% of signs right where 80% were needed", "least_change_taken_as_resolved": "0.8 J/m²"}}, "failed": {"a work of adhesion's change between two substrates": "an error in a change of 0.68 J/m², against a bar of 0.45 and 0.60 for predicting no change"}}, "warnings": ["To fit the cell, the film is strained by over 7% in one direction, far more than a thick film would hold. The work to part is that strained film's, while the metal's surface energy, which sets the contact angle and caps the work of adhesion, is the unstrained one."], "caution": "Some of these results are doubtful; see the notes after them.", "work_of_adhesion_J_per_m2": 1.59, "work_to_part_J_per_m2": 1.59, "work_to_part_before_sides_relax_J_per_m2": 2.09, "work_to_part_by_PET_MAD_J_per_m2": 1.31, "given_back_as_sides_relax_J_per_m2": {"film": 0.15, "ceramic": 0.35}, "contact_angle_degrees": 111, "metal_surface_energy_J_per_m2": 2.5, "ceramic_surface_energy_mean_of_both_faces_J_per_m2": 1.4, "first_layer_above_highest_ceramic_atom_angstrom": 1.79, "first_layer_to_nearest_ceramic_atom": {"Pt–O": {"least_angstrom": 2.01, "mean_angstrom": 2.88, "film_atoms": 10, "film_atoms_near_the_least": 4, "near_means_within_angstrom": 0.35}, "Pt–Y": {"least_angstrom": 3.0, "mean_angstrom": 3.36, "film_atoms": 10, "film_atoms_near_the_least": 6, "near_means_within_angstrom": 0.35}, "Pt–Si": {"least_angstrom": 3.19, "mean_angstrom": 4.12, "film_atoms": 10, "film_atoms_near_the_least": 3, "near_means_within_angstrom": 0.35}}, "in_the_top_angstrom_of_a_cell_of_the_bare_face": "4 O and 2 Y", "area_angstrom2": 75.7, "film_principal_strains": [0.0866, -0.0956], "angle_as_laid_between_film_shortest_in_plane_bond_and_face_shortest_repeat_degrees": 21.9, "k_mesh": [3, 3, 1], "electron_barrier_with_HSE06_edges_eV": 3.65, "ceramic_HSE06_gap_on_its_mesh_eV": 6.59, "barrier_range_over_the_middle_atoms_eV": 0.61, "barrier_definition": "The bulk's HSE06 conduction edge, lined up on the electrostatic potential at the slab's middle atoms, less the slab's r²SCAN+rVV10 Fermi level. The range is the span of those atoms' line-ups. That span is between single sites of a thin, relaxed slab, and isn't the mean's error. In 173 test designs the innermost atoms alone moved the mean by at most about 0.25 eV.", "bulk_HSE06_and_r2SCAN_edges_seconds_on_16_CPUs": 223, "crystals": ["Y₂SiO₅ is indexed in C2/c, with a = 14.403 Å, b = 6.693 Å, c = 10.373 Å, β = 122.2°, as DFT relaxed it. It started from the Crystallography Open Database's entry 1542007, which PET-MAD relaxed first."], "structure_relaxed_by_PET_MAD": {"cell_angstrom": [[0.085, 7.94, 0.0], [-9.538, 0.0, 0.0], [0.0, 0.0, 29.54]], "elements": ["O", "O", "Y", "O", "O", "Y", "O", "Si", "O", "Y", "Y", "O", "O", "O", "Si", "O", "O", "Si", "O", "O", "O", "Y", "Y", "O", "Si", "O", "Y", "O", "O", "Y", "O", "O", "O", "O", "Y", "O", "O", "Y", "O", "Si", "O", "Y", "Y", "O", "O", "O", "Si", "O", "O", "Si", "O", "O", "O", "Y", "Y", "O", "Si", "O", "Y", "O", "O", "Y", "O", "O", "Pt", "Pt", "Pt", "Pt", "Pt", "Pt", "Pt", "Pt", "Pt", "Pt", "Pt", "Pt", "Pt", "Pt", "Pt", "Pt", "Pt", "Pt", "Pt", "Pt", "Pt", "Pt", "Pt", "Pt", "Pt", "Pt", "Pt", "Pt", "Pt", "Pt", "Pt", "Pt", "Pt", "Pt", "Pt", "Pt", "Pt", "Pt", "Pt", "Pt"], "positions_angstrom": [[-7.999, 5.93, 5.5], [-3.49, 0.671, 5.676], [-0.515, 5.414, 5.823], [-5.55, 6.91, 6.27], [-6.074, 1.439, 6.547], [-7.879, 0.114, 6.346], [-2.186, 4.026, 6.318], [-4.835, 0.364, 6.511], [-0.557, 7.296, 6.732], [-6.557, 5.156, 7.059], [-1.949, 1.122, 7.151], [-9.173, 1.95, 7.126], [-9.205, 4.611, 7.642], [-4.619, 4.204, 7.642], [-2.986, 4.218, 7.715], [-4.214, 0.438, 8.06], [-7.638, 6.921, 8.176], [-8.74, 3.122, 8.179], [-7.147, 3.366, 8.405], [-2.71, 2.829, 8.592], [-2.463, 5.534, 8.537], [-0.366, 6.321, 9.042], [-5.153, 2.339, 9.008], [-1.608, 0.215, 9.237], [-7.025, 7.272, 9.664], [-9.395, 2.911, 9.652], [-3.55, 7.168, 9.814], [-5.685, 6.387, 9.869], [-6.86, 0.904, 9.85], [-1.734, 2.018, 10.497], [-8.217, 6.623, 10.564], [-3.86, 1.212, 10.728], [-5.676, 3.283, 10.994], [-1.245, 5.807, 11.103], [-7.776, 2.439, 11.194], [-2.653, 3.595, 11.842], [-3.778, 6.034, 11.842], [-5.949, 5.294, 11.849], [-0.096, 1.412, 11.973], [-2.417, 5.171, 12.045], [-7.956, 4.283, 12.422], [-4.333, 2.215, 12.679], [-9.099, 6.15, 12.719], [-6.951, 6.925, 13.141], [-6.893, 1.674, 13.194], [-2.322, 1.093, 13.277], [-0.716, 1.307, 13.475], [-1.843, 5.517, 13.546], [-5.435, 4.136, 13.664], [-6.498, 0.269, 13.975], [-4.877, 0.357, 13.985], [-0.13, 7.853, 14.15], [-0.257, 2.576, 14.383], [-7.647, 3.433, 14.524], [-2.913, 7.319, 14.607], [-8.851, 5.206, 14.912], [-4.671, 4.151, 15.114], [-7.168, 0.321, 15.474], [-1.439, 4.195, 15.395], [-3.392, 3.202, 14.867], [-4.206, 5.65, 15.534], [-8.898, 7.017, 16.117], [-5.924, 3.548, 15.986], [-1.485, 6.399, 16.001], [-5.634, 10.902, 17.936], [-3.798, 8.854, 17.595], [-4.589, 6.153, 17.599], [-3.056, 11.775, 18.146], [-8.291, 10.258, 17.919], [-6.486, 8.244, 17.554], [-7.188, 5.754, 18.323], [-1.335, 9.734, 17.74], [-11.367, 6.937, 17.895], [-9.811, 12.461, 18.212], [-5.102, 12.697, 20.051], [-4.261, 10.228, 20.099], [-2.726, 8.123, 19.949], [-2.417, 5.538, 20.102], [-7.867, 11.848, 20.087], [-6.926, 9.382, 20.033], [-5.348, 7.33, 19.767], [-10.883, 11.033, 20.189], [-9.584, 8.759, 19.879], [-9.065, 6.286, 20.091], [-6.143, 11.117, 22.078], [-5.214, 8.734, 22.078], [-4.286, 6.352, 22.078], [-3.273, 11.911, 22.078], [-9.012, 10.322, 22.078], [-8.084, 7.94, 22.078], [-7.156, 5.558, 22.078], [-2.345, 9.528, 22.078], [-10.954, 7.146, 22.078], [-9.941, 12.705, 22.078], [-5.172, 12.705, 24.04], [-4.244, 10.323, 24.04], [-3.315, 7.94, 24.04], [-2.387, 5.558, 24.04], [-8.042, 11.911, 24.04], [-7.113, 9.529, 24.04], [-6.185, 7.146, 24.04], [-10.911, 11.117, 24.04], [-9.983, 8.734, 24.04], [-9.055, 6.352, 24.04]]}, "structure_relaxed_by_DFT": {"cell_angstrom": [[0.085, 7.94, 0.0], [-9.538, 0.0, 0.0], [0.0, 0.0, 29.54]], "elements": ["O", "O", "Y", "O", "O", "Y", "O", "Si", "O", "Y", "Y", "O", "O", "O", "Si", "O", "O", "Si", "O", "O", "O", "Y", "Y", "O", "Si", "O", "Y", "O", "O", "Y", "O", "O", "O", "O", "Y", "O", "O", "Y", "O", "Si", "O", "Y", "Y", "O", "O", "O", "Si", "O", "O", "Si", "O", "O", "O", "Y", "Y", "O", "Si", "O", "Y", "O", "O", "Y", "O", "O", "Pt", "Pt", "Pt", "Pt", "Pt", "Pt", "Pt", "Pt", "Pt", "Pt", "Pt", "Pt", "Pt", "Pt", "Pt", "Pt", "Pt", "Pt", "Pt", "Pt", "Pt", "Pt", "Pt", "Pt", "Pt", "Pt", "Pt", "Pt", "Pt", "Pt", "Pt", "Pt", "Pt", "Pt", "Pt", "Pt", "Pt", "Pt", "Pt", "Pt"], "positions_angstrom": [[-7.999, 5.93, 5.5], [-3.49, 0.671, 5.676], [-0.515, 5.414, 5.823], [-5.55, 6.91, 6.27], [-6.074, 1.439, 6.547], [-7.879, 0.114, 6.346], [-2.186, 4.026, 6.318], [-4.835, 0.364, 6.511], [-0.557, 7.296, 6.732], [-6.557, 5.156, 7.059], [-1.949, 1.122, 7.151], [-9.173, 1.95, 7.126], [-9.205, 4.611, 7.642], [-4.619, 4.204, 7.642], [-2.986, 4.218, 7.715], [-4.214, 0.438, 8.06], [-7.638, 6.921, 8.176], [-8.74, 3.122, 8.179], [-7.147, 3.366, 8.405], [-2.71, 2.829, 8.592], [-2.463, 5.534, 8.537], [-0.366, 6.321, 9.042], [-5.153, 2.339, 9.008], [-1.608, 0.215, 9.237], [-7.025, 7.272, 9.664], [-9.395, 2.911, 9.652], [-3.55, 7.168, 9.814], [-5.685, 6.387, 9.869], [-6.86, 0.904, 9.85], [-1.734, 2.018, 10.497], [-8.217, 6.623, 10.564], [-3.86, 1.212, 10.728], [-5.676, 3.298, 10.981], [-1.254, 5.816, 11.09], [-7.773, 2.454, 11.172], [-2.682, 3.608, 11.808], [-3.778, 6.064, 11.874], [-5.96, 5.303, 11.834], [-0.09, 1.43, 11.963], [-2.424, 5.175, 12.032], [-7.963, 4.294, 12.405], [-4.354, 2.231, 12.658], [-9.104, 6.157, 12.692], [-6.965, 6.938, 13.12], [-6.882, 1.694, 13.155], [-2.34, 1.132, 13.245], [-0.732, 1.322, 13.452], [-1.832, 5.498, 13.53], [-5.464, 4.151, 13.646], [-6.513, 0.289, 13.941], [-4.892, 0.367, 13.974], [-0.188, 7.851, 14.121], [-0.264, 2.581, 14.372], [-7.658, 3.444, 14.489], [-2.924, 7.298, 14.503], [-8.867, 5.22, 14.878], [-4.698, 4.171, 15.092], [-7.23, 0.366, 15.417], [-1.461, 4.197, 15.379], [-3.411, 3.237, 14.836], [-4.247, 5.686, 15.495], [-8.931, 7.034, 16.064], [-5.946, 3.554, 15.962], [-1.527, 6.414, 15.968], [-5.718, 10.894, 17.926], [-3.871, 8.92, 17.576], [-4.62, 6.22, 17.533], [-3.11, 11.797, 18.099], [-8.383, 10.167, 17.965], [-6.531, 8.235, 17.493], [-7.207, 5.73, 18.204], [-1.418, 9.759, 17.718], [-11.44, 7.044, 17.839], [-9.815, 12.484, 18.144], [-5.024, 12.674, 19.954], [-4.165, 10.234, 20.032], [-2.935, 7.974, 19.968], [-2.311, 5.488, 19.997], [-7.793, 11.849, 19.994], [-6.882, 9.413, 20.002], [-5.542, 7.238, 19.73], [-10.759, 11.023, 20.098], [-9.692, 8.666, 19.86], [-8.993, 6.268, 20.01], [-6.027, 11.087, 21.956], [-5.099, 8.705, 21.956], [-4.171, 6.322, 21.956], [-3.158, 11.881, 21.956], [-8.897, 10.293, 21.956], [-7.969, 7.91, 21.956], [-7.04, 5.528, 21.956], [-2.229, 9.499, 21.956], [-10.838, 7.116, 21.956], [-9.825, 12.675, 21.956], [-5.056, 12.675, 23.919], [-4.128, 10.293, 23.919], [-3.2, 7.911, 23.919], [-2.272, 5.528, 23.919], [-7.926, 11.881, 23.919], [-6.998, 9.499, 23.919], [-6.07, 7.116, 23.919], [-10.796, 11.087, 23.919], [-9.868, 8.705, 23.919], [-8.939, 6.322, 23.919]]}, "notes_on_the_results": {"warnings": ["The first layer's atoms have moved sideways against one another by 0.7 Å in rms, so that layer has turned or rearranged under the rest of the film, and the results are for that structure. In PET-MAD this placing takes 1.31 J/m² to part, against a median of 1.30 for all 16."]}, "run_times": ["search of a film's placings with PET-MAD (104 atoms): 189 s on 16 vCPUs (AMD EPYC).", "r²SCAN+rVV10 relaxation of a slab, 5 runs (40 to 104 atoms): 36 to 427 s each on 16 vCPUs (AMD EPYC).", "r²SCAN+rVV10 levels of a slab (104 atoms): 106 s on 16 vCPUs (Intel Xeon)."]}